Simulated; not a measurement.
{"formula": "Nb2PtSe4S2", "space_group": "C2/m", "property": "band gap", "method": {"name": "HSE06, without phonons or spin–orbit coupling, but for the values that name the coupling", "program": "dft", "known_error": "In our tests HSE06 closed several narrow gaps, of up to 0.3 eV, and an optical one of 0.75 eV. A zero can also be false where the real crystal has a lower symmetry."}, "notes": ["The calculation keeps the crystal's symmetry, so it could miss a gap that needs orbitals or charges to order, or atoms to pair."], "values": {"band_gap_eV": 0.0, "band_gap_with_spin_orbit_eV": 0.0}, "structure": {"cell": {"a": 12.566, "b": 3.359, "c": 10.301, "beta": 117.26}, "sites": [["Pt", "2a", 0, 0, 0], ["Nb", "4i", 0.3169, 0, 0.7035], ["Se", "4i", 0.0069, 0, 0.2419], ["Se", "4i", 0.2191, 0, 0.1268], ["S", "4i", 0.3311, 0, 0.4587]], "relaxed_in": "r²SCAN+rVV10", "starting_structure": "a calculated one from the Open Quantum Materials Database"}, "ground_state": {"method": "r²SCAN+rVV10", "program": "dft", "energy_above_hull_meV_per_atom": 30, "band_gap_eV": 0.0, "band_gap_with_spin_orbit_eV": 0.0, "magnetic_order": "none"}, "notes_on_the_results": {"notes": ["When HSE06 is made self-consistent with spin–orbit coupling, there is still no gap."]}, "run_times": {"this_property": ["HSE06 single point with band energies (9 atoms, 108 k-points, bands at 11 k-points): 56 s on 16 vCPUs (Intel Xeon).", "HSE06 single point (9 atoms, 108 k-points): 37 s on 16 vCPUs (Intel Xeon).", "r²SCAN+SOC single point with band energies (9 atoms, 144 k-points, with a search for the band edges over many further k-points): 10 s on 16 vCPUs (AMD EPYC).", "HSE06+SOC single point with band energies (9 atoms, 108 k-points, bands at 3 k-points): 6.1 min on 32 vCPUs (Intel Xeon).", "r²SCAN single point (9 atoms, 54 k-points): 13 s on 4 vCPUs (Intel Xeon).", "r²SCAN single point (9 atoms, 480 k-points): 10 s on 16 vCPUs (Intel Xeon).", "r²SCAN single point with band energies, 2 runs (9 atoms, 240 k-points): 8 s (bands at 314 k-points) and 45 s (bands at 1,103 k-points) on 16 vCPUs.", "r²SCAN single point with band energies, 2 runs (9 atoms, 240 k-points): 30 s (bands at 15 k-points) and 34 s (bands at 21 k-points) on 4 vCPUs (Intel Xeon).", "Together these used 4.1 vCPU-hours."]}}